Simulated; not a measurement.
{"formula": "CsLiTlI3", "space_group": "Cmcm", "property": "orbital make-up of the electronic states", "method": {"name": "r²SCAN+rVV10, with Löwdin's projections of the states", "program": "our DFT code", "known_error": "In our tests on 61 crystals, our DFT code and VASP agreed within 0.05 eV on a centre and 1 point on a share nine times in ten, but another choice of orbitals often changes a share by 10 to 60% of itself, and typically moves a centre by 0.1 eV, or by 0.3 for an early metal's d and 0.7 for a metal's p."}, "notes": ["Our DFT code projects the states on free atoms' orbitals, made orthogonal by Löwdin's method, and our own script averages over energy, so counts and shares are approximate.", "A shell's centre is the mean energy of the middle 80% of its filled states, over all its element's atoms, and its marks are the means around their 10% and 90% points. Its count includes its share of the bonds, so a formally empty shell has one too.", "Energies are from the valence-band top, and states are counted down to −17 eV. A shell may have gaps between its marks, so its centre is a mean and needn't be a level. Weight in a distant band can pull a mark far out, and the centre too.", "The shares of the highest filled and the lowest empty state are means over any states that are degenerate with them. Those within 0.3 eV can differ, since a flatter band nearby can outweigh that state.", "The rest of the states lies in shells that aren't named, such as most elements' outer s, or in no orbital, as between the atoms. Most metals' empty p shells aren't projected on, so their neighbours' counts and shares take in part of that weight.", "The empty d shell of Cs isn't projected on, so the other atoms' shares take in part of that weight.", "These states are calculated without spin–orbit coupling, which would split Cs 5p, I 5p and Tl 6p.", "The remaining notes are on the crystal's structure and ground state.", "Without spin–orbit coupling, the gap in r²SCAN+rVV10 of a halide of Tl or Pb is typically about 10% too narrow.", "With spin–orbit coupling a gap in r²SCAN+rVV10 is usually too narrow, so it needn't be nearer the real one than the gap without."], "structure": {"cell": {"a": 4.832, "b": 16.163, "c": 13.021}, "sites": [["Cs", "4c", 0, 0.2627, 0.25], ["Li", "4c", 0, 0.5459, 0.25], ["Tl", "4a", 0, 0, 0], ["I", "4c", 0, 0.9476, 0.25], ["I", "8f", 0, 0.358, 0.5752]], "relaxed_in": "r²SCAN+rVV10", "starting_structure": "a calculated one from the Alexandria database"}, "values": {"filled_shells": {"Cs 5p": {"electrons_per_atom": 6.0, "centre_eV": -7.91, "lower_mark_eV": -8.0, "upper_mark_eV": -7.9}, "Tl 6s": {"electrons_per_atom": 2.0, "centre_eV": -3.92, "lower_mark_eV": -5.0, "upper_mark_eV": -0.3}, "Tl 6p": {"electrons_per_atom": 1.0, "centre_eV": null, "lower_mark_eV": null, "upper_mark_eV": -1.4}, "I 5p": {"electrons_per_atom": 5.5, "centre_eV": -1.62, "lower_mark_eV": -2.7, "upper_mark_eV": -0.8}}, "shares_within_0.3_eV_of_the_valence_band_top_percent": {"I 5p": 70, "Tl 6s": 27, "Tl 6p": 1, "the rest": 2}, "shares_within_0.3_eV_of_the_conduction_band_bottom_percent": {"Tl 6p": 73, "I 5p": 4, "the rest": 23}, "shares_of_the_highest_filled_state_percent": {"I 5p": 71, "Tl 6s": 28, "the rest": 1}, "shares_of_the_lowest_empty_state_percent": {"Tl 6p": 66, "I 5p": 4, "the rest": 31}}, "ground_state": {"method": "r²SCAN+rVV10", "program": "our DFT code", "energy_above_hull_meV_per_atom": 27, "magnetic_order": "none"}, "notes_on_the_results": {"notes": ["Part of Tl 6p lies far down, among the s bands, which pull its lower mark down to −11.8 eV, and can pull its centre too, which comes out at −3.44 eV, so neither is given as a value.", "The highest energy at which Cs 5p holds most of the states is −7.80 eV, and the next band begins 2.70 eV above that."]}, "run_times": {"this_property": ["Our DFT code, r²SCAN+rVV10 single point with density of states (12 atoms, 108 k-points, 720-point k-mesh for the density of states): 89 s on 16 vCPUs (Intel Xeon)."]}}